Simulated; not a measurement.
{"formula": "InCrTeO6", "space_group": "P-31c", "property": "refractive index and optical absorption", "method": {"name": "r²SCAN+U by independent particles, moved to HSE06's gap, without excitons, local fields, phonons or spin–orbit coupling", "program": "dft", "known_error": "We have no test on magnets, and in our tests on 54 other crystals with direct gaps over 1.2 eV, it missed the refractive index measured below the gap by 3% on average."}, "notes": ["In a magnet one shift for all transitions is crude, and those within an ion's own shell, which colour many such crystals, are missing. If p, d or f levels of Te form a band edge, spin–orbit coupling mixes them, which can brighten a weak or forbidden transition, though not one that parity forbids, and can shrink the spread between polarisations.", "The onsets share the error of HSE06's gap. In our tests on 44 magnetic insulators of 3d metals, HSE06 missed the measured gap, mostly an edge of absorption, by 0.7 eV on average, and was usually too wide.", "The remaining notes are on the crystal's structure and ground state.", "In our tests on oxides, the gap in r²SCAN with a U missed measured ones by 0.5 eV on average, and was about as often too wide as too narrow.", "r²SCAN+U can choose the wrong magnetic order, or give one to a crystal that really has none."], "caution": "Some of these results are doubtful; see the notes after them.", "structure": {"cell": {"a": 5.097, "c": 9.161}, "sites": [["In", "2b", 0, 0, 0], ["Cr", "2c", "1/3", "2/3", 0.25], ["Te", "2d", "2/3", "1/3", 0.25], ["O", "12i", 0.0077, 0.3594, 0.6351]], "relaxed_in": "r²SCAN+U (U = 1 eV on Cr)", "starting_structure": "a calculated one from the Open Quantum Materials Database"}, "values": {"refractive_index_at_long_wavelengths": 2.01, "electronic_permittivity": 4.05, "refractive_index_at_589_nm": 2.06, "refractive_index_at_589_nm_by_polarisation": {"across c": 2.1, "along c": 1.98}, "birefringence_at_long_wavelengths": 0.112, "birefringence_at_589_nm": 0.122, "abbe_number": 31, "onset_of_direct_absorption_at_1_per_μm_eV": 3.95, "onset_above_band_gap_eV": 0.99, "onset_of_direct_absorption_at_10_per_μm_eV": 4.83, "direct_absorption_at_589_nm_per_μm": 0, "efficiency_of_an_ideal_solar_cell_0.5_μm_thick_by_direct_absorption_percent": 0.6}, "ground_state": {"method": "r²SCAN+U", "program": "dft", "energy_above_hull_meV_per_atom": 13, "magnetic_order": "antiferromagnetic"}, "notes_on_the_results": {"notes": ["Every transition is moved up by 1.20 eV, which makes the least direct gap 3.17 eV, as in HSE06. The band gap in HSE06 is 2.96 eV, and without phonons nothing is absorbed between the two.", "The transition across r²SCAN+U's least direct gap is weak: its Kane energy 2|p|²/m is 0.05 eV, as a mean over polarisations (0.07 across c and 0.00 along c). That is summed over the 2 transitions within about 0.03 eV of the lowest. The first transition at that point whose mean Kane energy is 1 eV or more lies 1.10 eV higher.", "Direct absorption that is under 1 per μm, but can still matter in a thick piece, begins at the least direct gap of 3.17 eV.", "Some polarisation reaches 1 per μm at 3.74 eV, and at 4.25 eV all of them do, a spread of 0.51 eV. By axis, it is first reached at 3.81 eV across c and 4.25 eV along c.", "Up to 10 eV, the mean ε₂, smoothed, has a peak of 5.0 at 7.9 eV.", "Sunlight (AM1.5G) offers 2.1 mA/cm² above the band gap of 2.96 eV, of which a film 500 nm thick on a mirror, with no reflection at its front, absorbs 0.3 by direct transitions. With only the radiative loss of a perfect absorber with that gap, a film's efficiency would be 0.6%.", "The order of its spins splits polarisations that the given structure makes alike, so the spread of the onsets is unsure, and the birefringence may owe something to that order."]}, "run_times": {"this_property": ["HSE06 single point with band energies (36 atoms, 16 k-points, bands at 5 k-points, spin-polarised): 95 s on 16 vCPUs (AMD EPYC).", "r²SCAN+U single point with independent-particle optics, 2 runs (36 atoms, 128 k-points, spin-polarised): 57 s (1 k-point for the optics, 69 empty bands) and 84 min (115 empty bands) on 16 vCPUs (AMD EPYC).", "Together these used 23 vCPU-hours."]}}